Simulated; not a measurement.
{"formula": "Ca3Pt3Cu", "space_group": "Cmcm", "property": "Bader charges", "method": {"name": "r²SCAN, with Bader's analysis of the density", "program": "our DFT code", "known_error": "In our tests on over 100 crystals, our DFT code's and VASP's mean charges of an element differed by 0.01 e in the median, and by about 0.3 e at most, in perchlorates, where our DFT code's match a calculation with all the electrons."}, "notes": ["Sites are numbered by element in the order of the structure's list, and are given only where an element's atoms differ by 0.05 e or more.", "A Bader charge is not an oxidation state: in a salt it's usually smaller, and in an alloy it also counts how the atoms share the space.", "Our own script averages the atoms' charges, and gives any maximum of the density on a bond between two like atoms of a non-metal or metalloid to those atoms.", "Electrons between the atoms, as in an electride, count as an atom's unless the density has a maximum there.", "The values leave out spin–orbit coupling."], "structure": {"cell": {"a": 4.238, "b": 10.216, "c": 13.78}, "sites": [["Ca", "4c", 0, 0.0035, 0.25], ["Ca", "8f", 0, 0.2862, 0.103], ["Pt", "4c", 0, 0.71, 0.25], ["Pt", "8f", 0, 0.4231, 0.584], ["Cu", "4a", 0, 0, 0]], "relaxed_in": "r²SCAN", "starting_structure": "a calculated one from the Alexandria database"}, "values": {"mean_charges_e": {"Ca": 1.38, "Pt": -1.36, "Cu": -0.07}, "charges_of_unlike_sites_e": {"Pt1": -1.55, "Pt2": -1.26}, "mean_basin_volumes_Å3": {"Ca": 14.0, "Pt": 29.8, "Cu": 17.8}}, "ground_state": {"method": "r²SCAN", "program": "our DFT code", "energy_above_hull_meV_per_atom": 17, "magnetic_order": "none"}, "run_times": {"this_property": ["Our DFT code, r²SCAN single point with Bader charges (14 atoms, 288 k-points): 22 s on 16 vCPUs (AMD EPYC)."]}}